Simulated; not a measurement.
{"formula": "BaCa2MoN4", "space_group": "Pbca", "property": "spin–orbit splittings at the band edges", "method": {"name": "r²SCAN with spin–orbit coupling", "program": "dft", "known_error": "In our tests on 11 semiconductors with no atom heavier than tellurium, r²SCAN's split-off energies were typically 5% under the measured ones (in Carrier and Wei, arXiv:cond-mat/0403409), while its gaps are usually too narrow, and its spin splittings have had only one test against measurement (Sakano et al., arXiv:1205.3005)."}, "notes": ["The bands, and so the gap, were made self-consistent with spin–orbit coupling, with no atom moved.", "The crystal has an inversion, which with time reversal keeps every level twofold, so no band's spins are split.", "Coordinates of k are in the reciprocal axes of the conventional cell.", "The remaining notes are on the crystal's structure and ground state.", "The gap in r²SCAN is typically 20 to 30% too narrow, by our tests."], "values": {"r²SCAN_gap_without_the_coupling_eV": 2.73, "r²SCAN_gap_with_the_coupling_eV": 2.73, "valence_top_at": "near k = (0.33, 0.17, 0)", "conduction_bottom_at": "zone-boundary point k = (0, 0.5, 0)", "valence_spin_splitting_meV": 0, "valence_spin_splitting_coefficient_α_eV_Å": 0, "conduction_spin_splitting_meV": 0, "conduction_spin_splitting_coefficient_α_eV_Å": 0}, "structure": {"cell": {"a": 9.338, "b": 11.637, "c": 10.198}, "sites": [["Ba", "8c", 0.1813, 0.1217, 0.2384], ["Ca", "8c", 0.0326, 0.1034, 0.6224], ["Ca", "8c", 0.1238, 0.6322, 0.5391], ["Mo", "8c", 0.1985, 0.1114, 0.9023], ["N", "8c", 0.0595, 0.009, 0.8444], ["N", "8c", 0.1115, 0.2314, 0.9944], ["N", "8c", 0.1789, 0.528, 0.01], ["N", "8c", 0.1988, 0.6669, 0.7604]], "relaxed_in": "r²SCAN", "starting_structure": "a guess, made by putting other elements into another crystal's structure, and relaxing or resizing it with learned potentials"}, "ground_state": {"method": "r²SCAN", "program": "dft", "energy_above_hull_meV_per_atom": 0, "magnetic_order": "none"}, "notes_on_the_results": {"notes": ["Without the coupling, neither edge is a threefold level that lies clear of the other bands, so no split-off energy is given."]}, "run_times": {"this_property": ["r²SCAN+SOC single point with band energies (64 atoms, 8 k-points, with a search for the band edges over many further k-points): 76 s on 16 vCPUs (AMD EPYC)."]}}